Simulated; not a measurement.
{"conductor": "Ru (hcp)", "boundary": "Σ7 (0001) twist boundary", "disorientation_deg": 21.8, "guest": "Cl", "series": ["The resistance that guests add to the Σ7 (0001) twist boundary of Ru (hcp)", "The resistance that Cl adds to conductors' grain boundaries"], "method": "Landauer transmission at zero bias between two semi-infinite perfect crystals, from plane-wave PAW DFT in our DFT code, in r²SCAN, PBEsol and LAK (the meta-GGA of Lebeda, Aschebrock and Kümmel), all on one structure. The junction's potential comes from a slab of 161 atoms, with about 15 Å or more of each crystal, k-points that span 38 Å or more, a Gaussian smearing of 0.1 eV and no search for lower electronic states. Each crystal's potential comes from a bulk run of its own. The plane waves fade out smoothly around 450 eV in r²SCAN, 390 eV in PBEsol and 570 eV in LAK. The conductance per area, G, is averaged over the electrons' energies at 300 K, with the atoms at rest, and is summed over 650 inequivalent k-points in r²SCAN, which the program refined. With G₁ and G₂ the perfect crystals' ballistic conductances, the specific resistance is 1/G − (1/G₁ + 1/G₂)/2, a formula that takes the arriving electrons' directions to be randomised. 1 fΩ m² is 10⁻¹⁵ Ω m². Those sizes and methods are of the cell with 2.26 guests per nm². The clean boundary has the same cutoffs, in its own repeat.", "structure_found_by": "The clean boundary is flat, ordered and at 0 K. 5,149 trials on interatomic potentials, ranked by the learned potential PET-MAD, proposed its forms. r²SCAN relaxed the best in a periodic bicrystal, whose boundaries are about 13 Å apart, and this is the lowest that ended soundly, or the simplest that ties with it. It was then set between two perfect crystals at r²SCAN's lattice, which were held at the offset of that bicrystal's grains, and r²SCAN relaxed the 17 Å between them again, in a slab with about 7 Å or more of each. At 0.75 guests per nm², a learned potential proposed the guest's sites, r²SCAN relaxed 8 of them, and the lowest sound one was taken. Each denser cell starts from that site in a smaller repeat, with no new search, so it needn't be the lowest form at its coverage, and whether it would form wasn't calculated. Every cell was relaxed as a bicrystal with guests at one of its two boundaries, whose grains could part and slide, and then between perfect crystals as the clean one was. The guests are an ordered array, and not a random one. The dilute guest had no moment over 0.1 μB, so no cell has spin.", "tests": "On 15 ordered grain boundaries in 11 conductors, 25 Å of each crystal in the slab changed the resistance by at most 0.5%. Relaxing a region about 10 Å thicker around each of those boundaries changed its resistance by at most 2%. As a second code, SIESTA with TBtrans repeated 200 of our smaller ordered boundaries in PBEsol, on the same structures and by the same formula. Of those, 95 had a guest, and 183 were drawn at random. It gave no result on 2 more. Our DFT code's whole resistance differed from SIESTA's by a median 1.3%, and by at most 20%. In seven null tests, in which the guest was the host's own atom in a shaken supercell, the resistance came within 1.5% of the clean boundary's, and our margin for a real change is twice that. Without the refined run, what the guests add in the main method moved by a median 0.2% of the clean boundary's resistance, and by at most 3%, in 51 cells of 19 cases. A null test at copper's coherent twin was then 3.6% off, so without that run the margin is 7% at a boundary that reflects under a tenth.", "lab_check": "We found no usable measurement of what a known amount of an impurity adds to a boundary's resistance. On elemental metals' clean boundaries this method missed its lab check, as in earlier studies, since real polycrystals resisted up to several times as much.", "the_dilute_site": {"about": "In r²SCAN, PBEsol and RPBE, on r²SCAN's structures, scaled to each method's lattice, at a fixed length and at 0 K. A negative energy favours the boundary over the guest's lowest site in the bulk. In 20 tests, twice the area moved such an energy by about 0.04 eV on average (3 to 6% of the mean size), and by 0.2 eV at most. The lab check above isn't of these energies.", "sort": "in place of Ru", "distance_from_the_boundary's_plane_A": 1.22, "segregation_energy_eV": {"r²SCAN": -1.3, "PBEsol": -1.25, "RPBE": -1.17}}, "by_coverage": [{"guests_per_nm2": 0.75, "guests'_spacing_along_their_rows_and_between_those_A": [12.4, 10.8], "doubts": ["Some of these results are doubtful; see the notes after them."], "results": {"r²SCAN": {"specific_resistance_fOhm_m2": 0.603, "conductance_per_fOhm_m2": 0.8358, "perfect_crystal's_ballistic_conductance_per_fOhm_m2": 1.69, "percent_of_channels_reflected": 50.4, "percent_that_must_reflect_for_want_of_a_channel_at_the_same_wavevector_of_this_cell": 2.0, "program's_estimate_of_the_k_sum's_error_in_the_conductance_percent": 0.7}, "PBEsol": {"specific_resistance_fOhm_m2": 0.603, "conductance_per_fOhm_m2": 0.8336, "perfect_crystal's_ballistic_conductance_per_fOhm_m2": 1.68, "percent_of_channels_reflected": 50.3, "percent_that_must_reflect_for_want_of_a_channel_at_the_same_wavevector_of_this_cell": 2.0, "program's_estimate_of_the_k_sum's_error_in_the_conductance_percent": 0.7}, "LAK": {"specific_resistance_fOhm_m2": 0.609, "conductance_per_fOhm_m2": 0.8338, "perfect_crystal's_ballistic_conductance_per_fOhm_m2": 1.69, "percent_of_channels_reflected": 50.8, "percent_that_must_reflect_for_want_of_a_channel_at_the_same_wavevector_of_this_cell": 3.0, "program's_estimate_of_the_k_sum's_error_in_the_conductance_percent": 0.7}}, "clean_boundary's_specific_resistance_fOhm_m2": {"r²SCAN": 0.627, "PBEsol": 0.625, "LAK": 0.633}, "added_resistance_fOhm_m2": {"r²SCAN": -0.024, "PBEsol": -0.022, "LAK": -0.025}, "added_as_percent_of_the_clean": {"r²SCAN": -4, "PBEsol": -4, "LAK": -4}, "agreement": "All 3 methods with a value have it lower the resistance, by 4%.", "in_r²SCAN": {"guest's_neighbours_within_1.25_times_its_shortest_bonds_A": {"Ru": [2.4, 2.4, 2.47, 2.49, 2.58, 2.82, 2.99]}, "widening_over_the_clean_boundary_A": 0.01, "grains'_slide_from_the_start_A": 0.21, "largest_change_in_a_distance_under_3.5_A_from_the_start_A": 0.14, "guest's_Bader_charge_e": -0.53}, "notes_on_the_results": {"doubts": ["In r²SCAN and PBEsol and LAK this cell or the clean one lacks the second, refined self-consistent run, so their difference is less sure."]}}, {"guests_per_nm2": 2.26, "guests'_spacing_along_their_rows_and_between_those_A": [7.2, 6.2], "doubts": ["Some of these results are doubtful; see the notes after them."], "results": {"r²SCAN": {"specific_resistance_fOhm_m2": 0.658, "conductance_per_fOhm_m2": 0.7992, "perfect_crystal's_ballistic_conductance_per_fOhm_m2": 1.69, "percent_of_channels_reflected": 52.6, "percent_that_must_reflect_for_want_of_a_channel_at_the_same_wavevector_of_this_cell": 4.0, "program's_estimate_of_the_k_sum's_error_in_the_conductance_percent": 0.6}, "PBEsol": {"specific_resistance_fOhm_m2": 0.655, "conductance_per_fOhm_m2": 0.7988, "perfect_crystal's_ballistic_conductance_per_fOhm_m2": 1.68, "percent_of_channels_reflected": 52.4, "percent_that_must_reflect_for_want_of_a_channel_at_the_same_wavevector_of_this_cell": 4.0, "program's_estimate_of_the_k_sum's_error_in_the_conductance_percent": 0.7}, "LAK": {"specific_resistance_fOhm_m2": 0.667, "conductance_per_fOhm_m2": 0.7955, "perfect_crystal's_ballistic_conductance_per_fOhm_m2": 1.69, "percent_of_channels_reflected": 53.0, "percent_that_must_reflect_for_want_of_a_channel_at_the_same_wavevector_of_this_cell": 4.0, "program's_estimate_of_the_k_sum's_error_in_the_conductance_percent": 0.6}}, "clean_boundary's_specific_resistance_fOhm_m2": {"r²SCAN": 0.627, "PBEsol": 0.625, "LAK": 0.633}, "added_resistance_fOhm_m2": {"r²SCAN": 0.031, "PBEsol": 0.03, "LAK": 0.034}, "added_as_percent_of_the_clean": {"r²SCAN": 5, "PBEsol": 5, "LAK": 5}, "agreement": "All 3 methods with a value have it raise the resistance, by 5%.", "in_r²SCAN": {"guest's_neighbours_within_1.25_times_its_shortest_bonds_A": {"Ru": [2.32, 2.44, 2.51, 2.65, 2.76, 2.9, 2.94, 2.95]}, "widening_over_the_clean_boundary_A": 0.07, "grains'_slide_from_the_start_A": 0.77, "largest_change_in_a_distance_under_3.5_A_from_the_start_A": 0.93, "guest's_Bader_charge_e": -0.52}, "notes_on_the_results": {"doubts": ["From its start at the searched site the grains slid by 0.8 Å, and neighbours' distances changed by up to 0.9 Å. So the boundary has changed its form, and the added resistance includes that.", "In r²SCAN and PBEsol and LAK this cell or the clean one lacks the second, refined self-consistent run, so their difference is less sure."]}}], "the_boundary": {"about": "In r²SCAN, for the clean boundary in the periodic bicrystal. A bond joins atoms within 3.24 Å. An atom is disturbed if its neighbours lie, as a root mean square, over a tenth of the shortest bond from their places in either grain.", "lattice_constants_A": [2.704, 2.704, 4.262], "energy_J_m2": 1.159, "excess_volume_A3_per_A2": 0.14, "repeat's_area_A2": 44.3, "the_boundary's_plane_is": "no mirror or glide plane", "disturbed_atoms_per_nm2": 31.6, "net_bonds_missing_per_nm2": 6.8, "shortest_distances_A": {"bicrystal": {"Ru–Ru": 2.48}, "bulk": {"Ru–Ru": 2.64}}}, "structure_at_2.26_guests_per_nm2": {"guest's_place_among_the_atoms_between_counted_from_0": 27, "repeat_in_the_plane_A": [[6.1959, -3.5772, 0.0], [6.1959, 3.5772, 0.0]], "lower_crystal": {"fills_the_heights_below_A": 4.33, "vectors_A": [[2.6554, -0.511, 0.0], [-0.8851, 2.5551, 0.0], [0.0, 0.0, 4.2623]], "atoms_A": [["Ru", 1.601, 3.798, 5.395], ["Ru", 2.782, 2.776, 7.526]]}, "atoms_between_A": [["Ru", 7.795, 0.221, 5.415], ["Ru", 6.912, 2.776, 5.4], ["Ru", 6.027, -1.831, 5.411], ["Ru", 5.143, 0.731, 5.405], ["Ru", 10.454, -0.29, 5.396], ["Ru", 3.372, -1.315, 5.397], ["Ru", 2.487, 1.246, 5.406], ["Ru", 6.322, -0.304, 7.538], ["Ru", 8.978, -0.79, 7.541], ["Ru", 3.656, 0.218, 7.534], ["Ru", 7.214, -2.851, 7.545], ["Ru", 8.089, 1.749, 7.543], ["Ru", 4.552, -2.334, 7.554], ["Ru", 5.443, 2.271, 7.551], ["Ru", 5.135, 0.707, 9.591], ["Ru", 10.449, -0.272, 9.629], ["Ru", 2.498, 1.275, 9.641], ["Ru", 6.926, 2.795, 9.649], ["Ru", 3.373, -1.316, 9.666], ["Ru", 7.766, 0.231, 9.668], ["Ru", 6.038, -1.872, 9.669], ["Ru", 3.597, 0.176, 11.752], ["Ru", 6.33, -0.364, 11.761], ["Ru", 8.897, -0.76, 11.788], ["Ru", 8.226, 1.689, 11.81], ["Ru", 7.284, -2.79, 11.827], ["Ru", 4.537, -2.18, 11.866], ["Cl", 5.3, 1.913, 11.946], ["Ru", 9.657, 0.563, 14.073], ["Ru", 8.779, -2.003, 14.092], ["Ru", 1.71, -0.872, 14.127], ["Ru", 6.157, -2.478, 14.129], ["Ru", 4.43, -0.456, 14.136], ["Ru", 7.07, 0.087, 14.167], ["Ru", 5.267, 2.125, 14.261], ["Ru", 7.343, -1.449, 16.23], ["Ru", 2.923, 0.077, 16.237], ["Ru", 8.236, 1.121, 16.244], ["Ru", 5.577, 0.575, 16.241], ["Ru", 9.966, -0.933, 16.242], ["Ru", 6.459, 3.172, 16.249], ["Ru", 4.668, -1.97, 16.256], ["Ru", 8.811, -1.967, 18.357], ["Ru", 1.732, -0.936, 18.37], ["Ru", 6.155, -2.465, 18.359], ["Ru", 9.696, 0.591, 18.366], ["Ru", 5.27, 2.126, 18.374], ["Ru", 4.39, -0.43, 18.369], ["Ru", 7.051, 0.086, 18.369], ["Ru", 5.568, 0.592, 20.496], ["Ru", 9.991, -0.94, 20.504], ["Ru", 8.225, 1.106, 20.507], ["Ru", 6.454, 3.151, 20.499], ["Ru", 4.683, -1.961, 20.512], ["Ru", 2.912, 0.084, 20.506], ["Ru", 7.339, -1.451, 20.503]], "upper_crystal": {"fills_the_heights_above_A": 21.571, "vectors_A": [[2.6554, 0.511, 0.0], [-1.7702, 2.0441, 0.0], [0.0, 0.0, 4.2623]], "atoms_A": [["Ru", -0.628, 4.17, 20.505], ["Ru", 0.847, 3.659, 22.636]]}}, "run_times": ["r²SCAN relaxation between two leads, in our DFT code (105 atoms): 12 s on one H200.", "r²SCAN relaxation of a bicrystal and its third vector, in our DFT code, 4 runs (84 to 252 atoms): 40 to 911 s each on 32 vCPUs (AMD EPYC 9755, Intel Xeon).", "r²SCAN relaxation between two leads, in our DFT code, 2 runs (105 to 315 atoms): 197 to 2,268 s each on 32 vCPUs (AMD EPYC, Intel Xeon).", "r²SCAN transmission in our DFT code, 2 runs (161 to 483 atoms): 102 to 1,025 s each on one H100.", "PBEsol transmission in our DFT code, 2 runs (161 to 483 atoms): 93 to 862 s each on one H100.", "LAK transmission in our DFT code, 2 runs (161 to 483 atoms): 118 to 2,757 s each on one H100.", "r²SCAN transmission in our DFT code (161 atoms): 2,618 s on 32 vCPUs (AMD EPYC).", "PBEsol transmission in our DFT code (161 atoms): 5,697 s on 32 vCPUs (Intel Xeon).", "LAK transmission in our DFT code (161 atoms): 3,982 s on 32 vCPUs (AMD EPYC)."]}